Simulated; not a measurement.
{"formula": "Li6MgBr8", "space_group": "Fm-3m", "property": "phonon spectrum", "method": {"name": "harmonic phonons by finite displacements in r²SCAN", "program": "The DFT code for the forces and phonopy 4.13 for the interpolation, with our own scripts for the force constants and sums", "known_error": "In our tests of r²SCAN on insulators without moments, the highest optical frequency at Γ, without any longitudinal shift, was typically 1.3% from the measured one (91 crystals) and the entropy at 298 K 1.2% (62), with nine in ten within about 6 and 4%, but one soft polar mode was 30% too low."}, "notes": ["The force constants are from frozen waves at 6 distinct wavevectors, on a superlattice that is at least 21 Å across.", "The LO–TO splitting is from Born charges and ε∞ found by perturbation theory with r²SCAN.", "The sums over the modes are given whether or not the crystal survives to each temperature, and leave out anharmonicity and thermal expansion.", "An instability between the calculated wavevectors could be missed, as could a weak one to a uniform strain.", "The Debye temperature is that of a Debye spectrum with the same mean frequency, and can lie far from the usual one, which rests on the sound waves.", "The dispersion's lines are in the reciprocal axes of the conventional cell, and run from Γ up to the wave that doubles the primitive cell. A point with * is interpolated, which is least sure for the lowest branches, and can make a real mode imaginary. At ζ = 0 the longitudinal modes have their shift for that direction.", "The remaining notes are on the crystal's structure and ground state.", "The gap of a halide in r²SCAN is typically 25 to 35% too narrow, by our tests."], "structure": {"cell": {"a": 10.98}, "sites": [["Li", "24d", 0, 0.25, 0.25], ["Mg", "4a", 0, 0, 0], ["Br", "8c", 0.25, 0.25, 0.25], ["Br", "24e", 0.2433, 0, 0]], "relaxed_in": "r²SCAN", "starting_structure": "a calculated one from the Materials Project"}, "values": {"has_imaginary_modes": false, "highest_frequency_cm-1": 356, "optical_frequencies_at_gamma_cm-1": [68, 68, 68, 70, 70, 70, 81, 81, 81, 81, 81, 81, 95, 95, 120, 120, 120, 129, 129, 129, 143, 157, 157, 157, 158, 158, 158, 180, 180, 181, 181, 181, 186, 186, 186, 200, 200, 200, 338, 338, 338, 356], "frequencies_at_zone_boundary_cm-1": {"L": [41, 41, 57, 57, 70, 73, 77, 77, 84, 84, 85, 92, 92, 99, 99, 100, 100, 109, 114, 117, 117, 120, 120, 138, 156, 163, 163, 170, 170, 177, 177, 183, 183, 184, 193, 194, 194, 229, 229, 258, 264, 278, 278, 325, 340], "X": [54, 54, 58, 58, 68, 73, 73, 74, 89, 89, 89, 93, 94, 96, 104, 104, 105, 110, 110, 113, 116, 117, 117, 135, 157, 157, 169, 169, 170, 173, 173, 174, 177, 185, 185, 194, 194, 224, 228, 262, 265, 285, 285, 300, 307]}, "dispersion_cm-1": {"(ζ, 0, 0)": {"ζ = 0": [0, 0, 0, 68, 68, 68, 70, 70, 70, 81, 81, 81, 81, 81, 81, 95, 95, 120, 120, 120, 129, 129, 129, 143, 157, 157, 157, 158, 158, 180, 180, 180, 181, 181, 186, 186, 186, 193, 200, 200, 318, 338, 338, 342, 356], "ζ = 1/2": [33, 33, 49, 66, 66, 68, 72, 72, 79, 84, 84, 87, 89, 91, 91, 94, 98, 118, 118, 122, 123, 123, 123, 140, 157, 157, 162, 162, 169, 178, 179, 180, 180, 185, 185, 198, 198, 202, 207, 210, 309, 312, 312, 322, 329], "ζ = 1": [54, 54, 58, 58, 68, 73, 73, 74, 89, 89, 89, 93, 94, 96, 104, 104, 105, 110, 110, 113, 116, 117, 117, 135, 157, 157, 169, 169, 170, 173, 173, 174, 177, 185, 185, 194, 194, 224, 228, 262, 265, 285, 285, 300, 307]}, "(ζ, ζ, 0)": {"ζ = 0": [0, 0, 0, 68, 68, 68, 70, 70, 70, 81, 81, 81, 81, 81, 81, 95, 95, 120, 120, 120, 129, 129, 129, 143, 157, 157, 157, 158, 158, 180, 180, 180, 181, 181, 186, 186, 186, 193, 200, 200, 318, 338, 338, 342, 356], "ζ = 1/2": [38, 47, 62, 63, 65, 67, 78, 79, 81, 82, 87, 89, 92, 92, 94, 100, 105, 114, 115, 116, 118, 119, 121, 138, 158, 160, 163, 170, 171, 175, 176, 179, 181, 185, 191, 192, 194, 221, 224, 236, 279, 287, 310, 313, 322], "ζ = 1": [54, 54, 58, 58, 68, 73, 73, 74, 89, 89, 89, 93, 94, 96, 104, 104, 105, 110, 110, 113, 116, 117, 117, 135, 157, 157, 169, 169, 170, 173, 173, 174, 177, 185, 185, 194, 194, 224, 228, 262, 265, 285, 285, 300, 307]}, "(ζ, ζ, ζ)": {"ζ = 0": [0, 0, 0, 68, 68, 68, 70, 70, 70, 81, 81, 81, 81, 81, 81, 95, 95, 120, 120, 120, 129, 129, 129, 143, 157, 157, 157, 158, 158, 180, 180, 180, 181, 181, 186, 186, 186, 193, 200, 200, 318, 338, 338, 342, 356], "ζ = 1/4*": [26, 26, 47, 64, 64, 69, 74, 74, 79, 82, 82, 83, 87, 90, 90, 96, 96, 118, 120, 120, 122, 125, 125, 141, 156, 158, 158, 167, 167, 179, 179, 182, 182, 185, 191, 191, 193, 204, 204, 204, 314, 314, 314, 328, 343], "ζ = 1/2": [41, 41, 57, 57, 70, 73, 77, 77, 84, 84, 85, 92, 92, 99, 99, 100, 100, 109, 114, 117, 117, 120, 120, 138, 156, 163, 163, 170, 170, 177, 177, 183, 183, 184, 193, 194, 194, 229, 229, 258, 264, 278, 278, 325, 340]}}, "density_of_states": {"bin_width_cm-1": 20, "percent_of_modes": [0, 1, 4, 12, 17, 14, 5, 3, 15, 11, 2, 3, 2, 2, 3, 4, 2, 0]}, "mean_frequency_cm-1": 148, "mean_frequency_by_element_cm-1": {"Li": 206, "Mg": 222, "Br": 95}, "debye_temperature_of_the_mean_frequency_K": 283, "widest_gap_cm-1": 13, "branch_groups": [{"branches": 23, "range_cm-1": [0, 129], "kinetic_energy_percent": {"Br": 96}}, {"branches": 1, "range_cm-1": [135, 143], "kinetic_energy_percent": {"Br": 100}}, {"branches": 21, "range_cm-1": [156, 356], "kinetic_energy_percent": {"Li": 83, "Mg": 12}}], "zero_point_energy_meV_per_atom": 27.4, "vibrational_free_energy_meV_per_atom": {"50 K": 27, "100 K": 22, "200 K": -1, "298 K": -34, "600 K": -180, "1000 K": -434}, "vibrational_entropy_J_per_K_mol_atoms": {"50 K": 4.9, "100 K": 14.1, "200 K": 28.1, "298 K": 37.3, "600 K": 54.3, "1000 K": 66.9}, "isochoric_heat_capacity_J_per_K_mol_atoms": {"50 K": 9.2, "100 K": 17.3, "200 K": 22.4, "298 K": 23.7, "600 K": 24.6, "1000 K": 24.8}, "isochoric_specific_heat_at_298_K_J_per_g_K": 0.504, "mean_on_site_force_constant_N_per_m": {"Li": 19, "Mg": 78, "Br": 48}, "rms_displacement_along_one_axis_at_298_K_Å": {"Li": 0.189, "Mg": 0.127, "Br": 0.127}, "rms_displacement_along_one_axis_at_0_K_Å": {"Li": 0.113, "Mg": 0.063, "Br": 0.051}}, "ground_state": {"method": "r²SCAN", "program": "dft", "energy_above_hull_meV_per_atom": 4, "magnetic_order": "none"}, "notes_on_the_results": {"notes": ["The optical frequencies at Γ are without the shift of the longitudinal modes, which takes none above the highest.", "The zone's boundary is listed only where a wave doubles the cell. The softest mode there has 93% of its kinetic energy on Br, and moves the atoms mostly across the wavevector. Mg moves furthest."]}, "run_times": {"this_property": ["r²SCAN single point (15 atoms, 4×4×4 k-mesh): 9 s on 4 vCPUs (AMD EPYC).", "r²SCAN single point, 33 runs: from 6 s (15 atoms, 4×4×4 k-mesh) to 28 s (60 atoms, 16 k-points) on 16 vCPUs (AMD EPYC), summing to 9.5 min.", "r²SCAN DFPT permittivity and Born charges with their ground state (15 atoms, 3×3×3 k-mesh, further k-points of its own for the field's response): 15 s on 4 vCPUs (Intel Xeon 6975P-C).", "phonopy, phonon spectrum and thermal properties from given force constants (15 atoms): 5 s on 4 vCPUs (Intel Xeon).", "phonopy, phonon density of states from given force constants (15 atoms): 3 s on 4 vCPUs (AMD EPYC).", "phonopy, phonon dispersion from given force constants (15 atoms): 2 s on 4 vCPUs (AMD EPYC).", "Together these used 2.6 vCPU-hours."]}}